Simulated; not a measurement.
{"formula": "ScMg4Hf", "space_group": "P4/mmm", "property": "orbital make-up of the electronic states", "method": {"name": "r²SCAN, with Löwdin's projections of the states", "program": "our DFT code", "known_error": "In our tests on 61 crystals, our DFT code and VASP agreed within 0.05 eV on a centre and 1 point on a share nine times in ten, but another choice of orbitals often changes a share by 10 to 60% of itself, and typically moves a centre by 0.1 eV, or by 0.3 for an early metal's d and 0.7 for a metal's p."}, "notes": ["Our DFT code projects the states on free atoms' orbitals, made orthogonal by Löwdin's method, and our own script averages over energy, so counts and shares are approximate.", "The values leave out spin–orbit coupling."], "caution": "The crystal's structure or ground state is in some doubt; see the notes after the results.", "values": {"filled_shells": null, "shares_at_the_fermi_level_percent": null}, "structure": {"cell": {"a": 3.168, "c": 13.345}, "sites": [["Sc", "1a", 0, 0, 0], ["Mg", "2g", 0, 0, 0.3359], ["Mg", "2h", 0.5, 0.5, 0.1702], ["Hf", "1d", 0.5, 0.5, 0.5]], "relaxed_in": "r²SCAN", "starting_structure": "a calculated one from the Alexandria database"}, "ground_state": {"method": "r²SCAN", "program": "our DFT code", "energy_above_hull_meV_per_atom": 50, "magnetic_order": "antiferromagnetic", "kind_of_order_is_decided_in_this_method": false}, "notes_on_the_results": {"notes": ["A run for this analysis departs from the ground state's: a moment differs by 0.35 μB. So one of the two isn't converged, or they are in different states. For that reason its figures, which follow, don't count as the crystal's values. Filled states per atom, of the shells that this analysis covers, with their centre, and in brackets their mean energies around the 10% and the 90% mark: Sc 3d, 2.1 electrons at −1.01 eV (−2.51 to −0.18); Hf 5d, 3.6 electrons at −1.14 eV (−2.91 to −0.20). Energies are from the Fermi level, and states are counted down to −17 eV. A shell may have gaps between its marks, and a little weight in a distant band can pull either one far out. The d shell of Sc is wide enough to take in part of its neighbours' states, so its count can be too high.", "A run for this analysis departs from the ground state's: a moment differs by 0.35 μB. So one of the two isn't converged, or they are in different states. For that reason its figures, which follow, don't count as the crystal's values. States at the Fermi level, per eV and per atom of each element: Sc 3d 1.070 and Hf 5d 1.260. So the states there are 32% Sc 3d, 38% Hf 5d and 30% in other orbitals. The d shell of Sc is wide enough to take in part of its neighbours' states, so its share can be too high. All the states, of both spins, per eV and atom: 0.551 at the Fermi level. Below it they average 0.754 over 0.3 eV and 0.713 over 1.5 eV, and above it 0.714 and 0.624. Within 1.5 eV of the Fermi level, and averaged over about 0.1 eV, that density is highest (0.91) at −0.35 eV, and stays above half of that from −1.23 to +1.13 eV. It is lowest (0.42) at the lower end of that range.", "The remaining notes are on the crystal's structure and ground state.", "The magnetic order is undecided, since the lowest states are too close to rank with confidence. DFT often gives a metal weak moments that the real one lacks, so this one's may not be real.", "In its magnetic order, a distortion shifts atoms by up to 0.02 Å, which is averaged out in the structure that is given."]}, "run_times": {"this_property": ["Our DFT code, r²SCAN single point with density of states, 4 runs (24 atoms, 630-point k-mesh for the density of states, spin-polarised): from 2.2 min (99 k-points) to 4.6 min (340 k-points) on 16 vCPUs (AMD EPYC), summing to 13 min."]}}